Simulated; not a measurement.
{"formula": "MgV6O5F19", "space_group": "P1", "property": "Bader charges", "method": {"name": "r²SCAN+U+rVV10 (U = 1 eV on V), with Bader's analysis of the density", "program": "our DFT code", "known_error": "In our tests on over 100 crystals, our DFT code's and VASP's mean charges of an element differed by 0.01 e in the median, and by about 0.3 e at most, in perchlorates, where our DFT code's match a calculation with all the electrons."}, "notes": ["Sites are numbered by element in the order of the structure's list, and are given only where an element's atoms differ by 0.05 e or more.", "A Bader charge is not an oxidation state: in a salt it's usually smaller, and in an alloy it also counts how the atoms share the space.", "Our own script averages the atoms' charges, and gives any maximum of the density on a bond between two like atoms of a non-metal or metalloid to those atoms.", "The remaining notes are on the crystal's structure and ground state.", "In our tests on five chlorides and bromides, the gap in r²SCAN with a U was up to 1.5 eV too narrow. We have tested no fluoride, whose gap may be several eV too narrow.", "r²SCAN+U+rVV10 can choose the wrong magnetic order, or give one to a crystal that really has none.", "A U can give moments to a compound with one d electron that really has none, as it does the metal SrVO₃, and VO₂, whose ions really pair."], "caution": "The crystal's structure or ground state is in some doubt; see the notes after the results.", "values": {"mean_charges_e": {"Mg": 1.8, "V": 2.44, "O": -0.87, "F": -0.64}, "charges_of_unlike_sites_e": {"V1": 2.4, "V2": 2.51, "V3": 2.45, "V4": 2.45, "V5": 2.4, "V6": 2.43, "O1": -0.77, "O2": -0.87, "O3": -0.91, "O4": -0.88, "O5": -0.91, "F1": -0.78, "F2": -0.66, "F3": -0.69, "F4": -0.53, "F5": -0.54, "F6": -0.71, "F7": -0.71, "F8": -0.55, "F9": -0.54, "F10": -0.67, "F11": -0.55, "F12": -0.53, "F13": -0.72, "F14": -0.71, "F15": -0.55, "F16": -0.55, "F17": -0.78, "F18": -0.69, "F19": -0.66}, "mean_basin_volumes_Å3": {"Mg": 4.5, "V": 6.5, "O": 14.0, "F": 13.6}}, "structure": {"cell": {"a": 5.367, "b": 5.299, "c": 13.302, "alpha": 78.52, "beta": 89.94, "gamma": 90.36}, "sites": [["Mg", "1a", 0.0075, -0.0055, 0.017], ["V", "1a", 0.2612, 0.3588, 0.8348], ["V", "1a", 0.2894, 0.9233, 0.5144], ["V", "1a", 0.3203, 0.6548, 0.1964], ["V", "1a", 0.6941, 0.8402, 0.8362], ["V", "1a", 0.7533, 0.1741, 0.1983], ["V", "1a", 0.7713, 0.4507, 0.5165], ["O", "1a", 0.4616, 0.6826, 0.508], ["O", "1a", 0.4754, 0.0533, 0.8384], ["O", "1a", 0.477, 0.3792, 0.1999], ["O", "1a", 0.5388, 0.8749, 0.1919], ["O", "1a", 0.5389, 0.5645, 0.8332], ["F", "1a", 0.044, 0.9628, 0.1699], ["F", "1a", 0.0541, 0.264, 0.5224], ["F", "1a", 0.0507, 0.6272, 0.8462], ["F", "1a", 0.2177, 0.3747, 0.7065], ["F", "1a", 0.2755, 0.0845, 0.3874], ["F", "1a", 0.2505, 0.7206, 0.0564], ["F", "1a", 0.265, 0.2596, 0.977], ["F", "1a", 0.2213, 0.6224, 0.3221], ["F", "1a", 0.2696, 0.9065, 0.6458], ["F", "1a", 0.5693, 0.1549, 0.5235], ["F", "1a", 0.7371, 0.4481, 0.6461], ["F", "1a", 0.7935, 0.0581, 0.3267], ["F", "1a", 0.7587, 0.7644, 0.9768], ["F", "1a", 0.7547, 0.2239, 0.0561], ["F", "1a", 0.7447, 0.5292, 0.3843], ["F", "1a", 0.7979, 0.9264, 0.711], ["F", "1a", 0.9694, 0.1163, 0.8635], ["F", "1a", 0.9666, 0.4549, 0.1894], ["F", "1a", 0.9806, 0.7667, 0.5095]], "relaxed_in": "r²SCAN+U+rVV10 (U = 1 eV on V)", "starting_structure": "a calculated one from the Materials Project"}, "ground_state": {"method": "r²SCAN+U+rVV10", "program": "our DFT code", "energy_above_hull_meV_per_atom": 39, "magnetic_order": "antiferromagnetic"}, "notes_on_the_results": {"notes": ["The remaining notes are on the crystal's structure and ground state.", "The crystal's relaxation moved far from the starting structure."]}, "run_times": {"this_property": ["Our DFT code, r²SCAN+U+rVV10 single point with Bader charges (62 atoms, 64 k-points, spin-polarised): 10 min on 16 vCPUs (AMD EPYC)."]}}